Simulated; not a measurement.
{"material": "amorphous SiO₂/largely crystalline HfO₂ with an oxide layer of 75% Li and 25% Ga", "family": "dipole layers between amorphous silica and largely crystalline hafnia", "design": {"dopant": "Li", "codopant": "Ga", "share": 25}, "added_cations_1e14_per_cm2": {"Ga": 1.81, "Li": 5.44}, "method": "Learned potentials made this structure. NEP89 quenched the two films, and PET-MAD relaxed them, and then, with every mass set to 25 u, melted the middle of the stack at 5000 K, held it at 3200 K for 4.5 ps, cooled it to 1400 K in 9 ps and then to 100 K, and relaxed it. r²SCAN at 500 eV (PAW, Γ point, dipole correction) then relaxed it for up to 12 steps, towards 0.12 eV/Å. Atoms tagged 0 stayed where the potentials put them, and those tagged 2 moved as one body. The undoped stacks' and crystalline oxides' values were calculated beforehand in the DFT code, with the same PAW files. A threshold shift is the vacuum step of a blank, which is the same stack with a layer of HfO₂, less this stack's.", "check_against_measurements": "This method missed its check: for six elements, differences between mean shifts were 0.32 V off, where 0.25 was allowed and predicting no change gives 0.44. That supports a large change's direction, and not its size. The other quantities are unchecked. No measured shift was compared for Ga. No measured shift was compared for Li.", "limits": "There is no silicon channel, gate metal or fixed charge, and the layer was put at the interface by hand. The potentials have no explicit long-range electrostatics. PET-MAD's energies favour large dipoles more than r²SCAN's do, so it probably exaggerates differences between layers. The slab's free faces can set its gap. The melt's height is fixed by an assumed volume for each oxide, which the added thickness mostly repeats.", "note": "This is one small glass. Its step scatters from glass to glass by 0.6 to 1.2 V, depending on the layer, so only the mean of many is a prediction. A state's shares are as the DFT code divides it among the atoms, and another division would give other shares.", "zero_of_the_shifts": "The blank only adds HfO₂ to HfO₂, which should shift nothing, yet its vacuum step lies 0.26 ± 0.05 V from that of the stack with no layer, for an unknown cause. So the zero of these shifts is unsure by about that much, and those from the blank were mostly more negative than the measured ones.", "threshold_shift_of_all_cells_V": {"mean": -0.715, "standard_error": 0.075, "cells": 126, "mean_from_the_stack_with_no_layer": -0.449}, "r2SCAN": {"vacuum_step_hafnia_less_silica_eV": -1.246, "slab_gap_eV": 4.541, "highest_filled_state_shares": {"O": 0.94, "Si": 0.0, "Hf": 0.04, "Ga": 0.01, "Li": 0.01}, "lowest_empty_state_shares": {"O": 0.41, "Si": 0.0, "Hf": 0.58, "Ga": 0.0, "Li": 0.01}, "threshold_shift_V": 0.248, "largest_force_left_eV_per_angstrom": 0.065, "dopants": {"Ga": {"effective_coordination_number": 4.13, "oxygen_bond_angstrom": 1.867, "share_of_its_oxygens_on_Si": 0.44, "share_of_its_oxygens_on_Hf": 0.56}, "Li": {"effective_coordination_number": 3.32, "oxygen_bond_angstrom": 1.985, "share_of_its_oxygens_on_Si": 0.4, "share_of_its_oxygens_on_Hf": 0.85}}, "Si_O_Si_bridges": 41, "oxygens_on_one_Si": 15, "O_O_bonds": 0}, "structure_from_the_learned_potentials": {"cell_angstrom": [10.5, 10.5, 28.0], "elements": "O O Si Si Si Si O Si O O O Si O O O O O O O O Si Si Si Si O O O O O O O Si O O O O O O Si O Si O O O Si Si Si Si O O Si Si Si O O O Si O O O O O O Si Si Si O O O O O O Hf O O O Hf O Hf O O Hf Hf O Hf O O O O Hf O Hf Hf O O O O O O O O O O O O O O O O Hf O O Hf Hf O Hf O O O O Hf Hf Hf O Hf Hf Hf Hf O O O O O O Hf O O O O Hf Hf O O Hf O O Ga O O Ga O Li O Li Li Li Li Li", "tags": "01000011111001110101001001000010001001101101101111101111101100010011000011211122222122212221112211222121211111121222211212121221121122211211212111111111111111", "positions_angstrom": [[1.488, 1.186, 7.058], [3.848, 1.439, 10.227], [5.208, 3.607, 6.403], [2.001, 6.512, 8.623], [0.108, 1.765, 7.753], [2.524, 10.424, 6.833], [8.499, 2.64, 11.372], [9.921, 9.328, 17.83], [2.906, 5.48, 12.258], [2.992, 1.424, 12.955], [8.307, 6.184, 16.791], [10.142, 4.735, 8.053], [2.964, 9.984, 8.351], [9.921, 9.708, 10.014], [5.406, 0.767, 12.171], [6.198, 7.873, 14.642], [0.076, 7.246, 5.259], [7.947, 7.084, 13.062], [6.92, 10.474, 6.271], [5.796, 8.531, 12.249], [5.449, 0.636, 6.605], [6.545, 5.991, 6.544], [4.379, 5.028, 11.821], [3.738, 6.014, 6.267], [5.057, 3.62, 8.019], [4.657, 5.27, 10.211], [7.717, 6.801, 5.788], [5.443, 2.107, 5.926], [2.614, 6.814, 5.435], [1.752, 9.341, 5.901], [2.173, 7.179, 10.067], [5.653, 4.68, 9.082], [9.348, 0.839, 7.244], [1.266, 7.563, 7.627], [4.73, 9.529, 10.262], [9.539, 5.99, 7.232], [3.376, 6.123, 7.852], [9.728, 4.736, 15.099], [8.209, 3.973, 10.502], [9.103, 8.836, 6.374], [5.857, 9.888, 11.43], [0.284, 1.624, 9.359], [10.342, 3.314, 7.272], [6.734, 3.799, 9.911], [9.261, 1.988, 12.634], [9.23, 7.217, 6.188], [4.135, 1.808, 11.833], [6.309, 7.295, 13.135], [7.368, 10.071, 10.883], [9.198, 4.297, 9.28], [0.348, 0.438, 10.46], [4.172, 0.146, 9.23], [0.195, 3.487, 14.766], [4.544, 3.384, 12.038], [8.425, 7.659, 10.522], [10.441, 6.672, 12.067], [8.89, 6.683, 11.762], [7.96, 9.428, 8.468], [10.272, 0.894, 11.927], [1.762, 10.394, 10.933], [6.523, 4.466, 5.976], [3.907, 4.44, 5.84], [3.986, 0.092, 6.085], [8.402, 9.187, 9.986], [1.427, 7.761, 6.011], [8.323, 10.082, 7.042], [10.112, 2.459, 15.955], [10.366, 2.993, 13.266], [5.176, 6.732, 6.077], [1.083, 5.178, 8.663], [6.45, 5.825, 8.195], [5.37, 0.556, 8.224], [7.342, 1.882, 18.37], [8.324, 1.425, 13.837], [7.579, 4.233, 20.919], [0.635, 5.132, 17.346], [7.594, 6.821, 18.521], [9.384, 2.683, 18.502], [7.58, 8.014, 22.298], [0.584, 6.768, 20.716], [4.079, 4.239, 20.928], [5.83, 5.35, 21.202], [4.077, 8.017, 22.304], [9.587, 0.056, 18.99], [5.83, 0.106, 21.21], [0.579, 4.238, 20.928], [9.329, 1.468, 22.69], [4.845, 2.583, 15.384], [2.328, 1.473, 22.698], [4.079, 2.769, 22.322], [5.83, 1.47, 22.688], [0.482, 6.609, 18.624], [5.471, 4.025, 16.632], [2.435, 2.381, 17.438], [2.33, 9.166, 22.735], [2.329, 3.918, 22.741], [8.918, 9.284, 16.528], [0.409, 0.167, 17.014], [9.326, 3.914, 22.74], [0.582, 9.492, 20.918], [4.072, 1.52, 20.735], [4.024, 5.358, 17.076], [2.328, 6.723, 22.681], [3.983, 0.286, 16.871], [7.578, 1.516, 20.733], [10.424, 10.169, 14.179], [3.499, 7.776, 15.731], [5.92, 5.673, 19.107], [3.626, 8.543, 18.302], [1.574, 10.244, 13.077], [0.86, 8.361, 17.596], [4.067, 6.768, 20.718], [9.289, 4.372, 17.126], [0.581, 8.015, 22.303], [5.831, 9.161, 22.73], [2.329, 0.111, 21.216], [7.579, 9.488, 20.912], [2.166, 8.446, 12.642], [6.071, 5.381, 15.359], [4.078, 9.493, 20.918], [2.619, 9.191, 16.681], [0.579, 2.768, 22.322], [4.16, 6.685, 18.626], [9.33, 6.718, 22.67], [0.592, 1.548, 18.486], [9.329, 5.349, 21.202], [2.329, 5.356, 21.207], [3.014, 1.833, 15.435], [5.846, 0.346, 19.03], [5.832, 3.915, 22.741], [9.232, 5.477, 19.07], [2.23, 0.434, 19.147], [5.828, 6.721, 22.668], [0.581, 1.52, 20.735], [7.579, 2.766, 22.318], [2.342, 5.894, 19.13], [7.537, 1.046, 16.614], [9.328, 9.159, 22.728], [7.375, 3.63, 17.201], [9.327, 0.555, 15.531], [9.331, 0.105, 21.211], [6.009, 7.647, 17.454], [7.578, 6.762, 20.714], [4.025, 1.313, 18.596], [2.4, 10.476, 14.978], [5.381, 2.773, 18.338], [5.132, 6.938, 15.809], [9.26, 8.052, 18.738], [8.307, 5.204, 11.512], [1.741, 6.821, 11.876], [1.806, 3.432, 15.004], [8.016, 5.639, 14.824], [5.495, 5.955, 12.645], [5.392, 9.443, 17.765], [2.786, 8.846, 10.667], [2.28, 4.436, 16.946], [6.576, 1.583, 14.843], [7.729, 8.03, 15.83]]}, "structure_after_r2SCAN": {"cell_angstrom": [10.5, 10.5, 28.0], "elements": "O O Si Si Si Si O Si O O O Si O O O O O O O O Si Si Si Si O O O O O O O Si O O O O O O Si O Si O O O Si Si Si Si O O Si Si Si O O O Si O O O O O O Si Si Si O O O O O O Hf O O O Hf O Hf O O Hf Hf O Hf O O O O Hf O Hf Hf O O O O O O O O O O O O O O O O Hf O O Hf Hf O Hf O O O O Hf Hf Hf O Hf Hf Hf Hf O O O O O O Hf O O O O Hf Hf O O Hf O O Ga O O Ga O Li O Li Li Li Li Li", "tags": "01000011111001110101001001000010001001101101101111101111101100010011000011211122222122212221112211222121211111121222211212121221121122211211212111111111111111", "positions_angstrom": [[1.488, 1.186, 7.058], [3.867, 1.428, 10.229], [5.208, 3.607, 6.403], [2.001, 6.512, 8.623], [0.108, 1.765, 7.753], [2.524, 10.424, 6.833], [8.52, 2.56, 11.33], [10.063, 9.018, 17.677], [2.917, 5.363, 12.254], [3.114, 1.292, 12.944], [8.457, 5.878, 16.634], [10.142, 4.735, 8.053], [2.964, 9.984, 8.351], [10.019, 9.563, 9.878], [5.521, 0.74, 12.104], [6.246, 7.703, 14.61], [0.076, 7.246, 5.259], [7.976, 7.099, 12.949], [6.92, 10.474, 6.271], [5.77, 8.508, 12.257], [5.449, 0.636, 6.605], [6.545, 5.991, 6.544], [4.399, 4.961, 11.803], [3.738, 6.014, 6.267], [5.057, 3.62, 8.019], [4.631, 5.236, 10.196], [7.717, 6.801, 5.788], [5.443, 2.107, 5.926], [2.614, 6.814, 5.435], [1.752, 9.341, 5.901], [2.212, 7.139, 10.07], [5.653, 4.68, 9.082], [9.348, 0.839, 7.244], [1.266, 7.563, 7.627], [4.787, 9.515, 10.226], [9.539, 5.99, 7.232], [3.376, 6.123, 7.852], [9.865, 4.459, 14.944], [8.23, 3.923, 10.504], [9.103, 8.836, 6.374], [5.929, 9.831, 11.389], [0.302, 1.563, 9.35], [10.342, 3.314, 7.272], [6.741, 3.816, 9.928], [9.308, 1.825, 12.535], [9.23, 7.217, 6.188], [4.221, 1.755, 11.819], [6.338, 7.243, 13.073], [7.471, 9.929, 10.906], [9.199, 4.285, 9.277], [0.398, 0.312, 10.381], [4.172, 0.146, 9.23], [0.355, 3.228, 14.617], [4.603, 3.329, 12.034], [8.499, 7.533, 10.401], [10.482, 6.644, 12.032], [8.938, 6.625, 11.701], [7.96, 9.428, 8.468], [10.222, 0.68, 11.814], [1.827, 10.313, 10.875], [6.523, 4.466, 5.976], [3.907, 4.44, 5.84], [3.986, 0.092, 6.085], [8.481, 9.087, 9.936], [1.427, 7.761, 6.011], [8.323, 10.082, 7.042], [10.278, 2.183, 15.79], [10.521, 2.746, 13.116], [5.176, 6.732, 6.077], [1.083, 5.178, 8.663], [6.45, 5.825, 8.195], [5.37, 0.556, 8.224], [7.497, 1.59, 18.23], [8.416, 1.26, 13.763], [7.752, 3.906, 20.75], [0.797, 4.872, 17.158], [7.748, 6.499, 18.362], [9.556, 2.358, 18.332], [7.753, 7.687, 22.129], [0.758, 6.44, 20.548], [4.253, 3.912, 20.76], [6.003, 5.023, 21.033], [4.251, 7.69, 22.135], [9.764, -0.267, 18.847], [6.003, -0.222, 21.042], [0.753, 3.911, 20.759], [9.502, 1.141, 22.522], [5.014, 2.337, 15.273], [2.502, 1.146, 22.529], [4.252, 2.442, 22.153], [6.003, 1.143, 22.519], [0.649, 6.312, 18.459], [5.654, 3.769, 16.512], [2.581, 2.086, 17.301], [2.503, 8.838, 22.566], [2.503, 3.59, 22.572], [9.055, 8.989, 16.38], [0.535, -0.121, 16.854], [9.499, 3.586, 22.571], [0.756, 9.165, 20.749], [4.245, 1.193, 20.566], [4.183, 5.114, 16.889], [2.501, 6.396, 22.513], [4.169, -0.005, 16.69], [7.751, 1.188, 20.564], [10.484, 9.904, 14.025], [3.584, 7.496, 15.582], [6.078, 5.324, 18.931], [3.784, 8.254, 18.145], [1.646, 10.089, 12.999], [1.011, 8.079, 17.458], [4.241, 6.441, 20.549], [9.46, 4.067, 16.973], [0.755, 7.688, 22.134], [6.005, 8.834, 22.561], [2.503, -0.216, 21.047], [7.753, 9.161, 20.743], [2.289, 8.328, 12.581], [6.232, 5.114, 15.203], [4.251, 9.165, 20.75], [2.762, 8.926, 16.546], [0.752, 2.441, 22.154], [4.325, 6.401, 18.477], [9.504, 6.391, 22.501], [0.773, 1.235, 18.328], [9.503, 5.022, 21.033], [2.502, 5.028, 21.038], [3.18, 1.584, 15.286], [6.012, 0.031, 18.864], [6.006, 3.588, 22.572], [9.409, 5.156, 18.903], [2.405, 0.1, 18.968], [6.001, 6.394, 22.5], [0.754, 1.193, 20.567], [7.753, 2.439, 22.15], [2.51, 5.581, 18.96], [7.664, 0.75, 16.485], [9.501, 8.831, 22.559], [7.546, 3.342, 17.062], [9.441, 0.285, 15.413], [9.504, -0.222, 21.042], [6.147, 7.324, 17.333], [7.751, 6.435, 20.546], [4.202, 0.994, 18.426], [2.483, 10.251, 14.874], [5.536, 2.472, 18.186], [5.209, 6.62, 15.674], [9.406, 7.736, 18.579], [8.385, 5.118, 11.554], [1.784, 6.717, 11.854], [1.961, 3.195, 14.877], [8.139, 5.335, 14.685], [5.522, 5.909, 12.581], [5.579, 9.159, 17.543], [2.907, 8.747, 10.692], [2.432, 4.177, 16.722], [6.705, 1.344, 14.744], [7.864, 7.714, 15.703]]}, "run_times": ["melt and quench of 2 cells with the learned potential PET-MAD, 64 runs (158 atoms): 2,067 to 6,569 s each on 4 vCPUs (AMD EPYC, Intel Xeon).", "r²SCAN relaxation, 126 runs (158 atoms): 96 to 869 s each on 16 vCPUs (AMD EPYC, Intel Xeon).", "HSE06 single point, 4 runs (158 atoms): 362 to 880 s each on 16 vCPUs (AMD EPYC, Intel Xeon)."]}